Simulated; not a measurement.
{"formula": "Mn3CrP6Te2O24", "space_group": "P1", "property": "orbital make-up of the electronic states", "method": {"name": "r²SCAN+U (U = 1.7 eV on Mn and 1 eV on Cr), with Löwdin's projections of the states", "program": "our DFT code", "known_error": "In our tests on eleven compounds of Cr to Ni, VASP's U, which acts on other orbitals than our DFT code's, gave the d states 1 to 9 points more of the valence edge, in one made the lowest empty state another band's, and moved the d states' centre up by up to 0.4 eV and the anion's p down by up to 0.6 in the five where those were compared, while another choice of orbitals often changes a share by 10 to 60% of itself."}, "notes": ["Our DFT code projects the states on free atoms' orbitals, made orthogonal by Löwdin's method, and our own script averages over energy, so counts and shares are approximate.", "A shell's centre is the mean energy of the middle 80% of its filled states, over all its element's atoms, and its marks are the means around their 10% and 90% points. Its count includes its share of the bonds, so a formally empty shell has one too.", "What a shell has below the lowest energy that is counted, as in the 2s bands of N, O and F, is left out, so its count can be short.", "Energies are from the valence-band top, and states are counted down to −12 eV, or −17 for Te 5s. A shell may have gaps between its marks, so its centre is a mean and needn't be a level. Weight in a distant band can pull a mark far out, and the centre too.", "The U lowers the filled states of the shell that it acts on and raises the empty ones, so these figures depend on its size.", "The shares of the highest filled and the lowest empty state are means over any states that are degenerate with them. Those within 0.3 eV can differ, since a flatter band nearby can outweigh that state.", "The rest of the states lies in shells that aren't named, such as most elements' outer s, or in no orbital, as between the atoms. Most metals' empty p shells aren't projected on, so their neighbours' counts and shares take in part of that weight.", "These states are calculated without spin–orbit coupling, which would split Te 5p.", "The remaining notes are on the crystal's structure and ground state.", "In our tests on oxides, the gap in r²SCAN with a U missed measured ones by 0.5 eV on average, and was about as often too wide as too narrow.", "r²SCAN+U can choose the wrong magnetic order, or give one to a crystal that really has none.", "With a U, an order of the d orbitals can distort a crystal far more than it really does."], "caution": "The crystal's structure or ground state is in some doubt; see the notes after the results.", "values": {"filled_shells": {"Mn 3d": {"electrons_per_atom": 5.1, "centre_eV": -2.83, "lower_mark_eV": -5.8, "upper_mark_eV": -0.8}, "Cr 3d": {"electrons_per_atom": 4.0, "centre_eV": -2.36, "lower_mark_eV": -6.4, "upper_mark_eV": -0.3}, "P 3p": {"electrons_per_atom": 1.0, "centre_eV": -6.1, "lower_mark_eV": -8.0, "upper_mark_eV": -3.2}, "Te 5s": {"electrons_per_atom": 1.5, "centre_eV": -9.83, "lower_mark_eV": -13.1, "upper_mark_eV": -2.3}, "Te 5p": {"electrons_per_atom": 1.8, "centre_eV": -6.49, "lower_mark_eV": -9.7, "upper_mark_eV": -2.5}, "O 2p": {"electrons_per_atom": 5.0, "centre_eV": -3.98, "lower_mark_eV": -7.6, "upper_mark_eV": -1.5}}, "shares_within_0.3_eV_of_the_valence_band_top_percent": {"O 2p": 43, "Mn 3d": 33, "Cr 3d": 18, "P 3p": 1, "the rest": 4}, "shares_within_0.3_eV_of_the_conduction_band_bottom_percent": {"Mn 3d": 56, "O 2p": 33, "P 3p": 2, "the rest": 9}, "shares_of_the_highest_filled_state_percent": {"Mn 3d": 47, "O 2p": 45, "Cr 3d": 2, "P 3p": 1, "the rest": 4}, "shares_of_the_lowest_empty_state_percent": {"Mn 3d": 55, "O 2p": 33, "P 3p": 2, "Te 5p": 1, "the rest": 9}}, "structure": {"cell": {"a": 7.878, "b": 8.14, "c": 9.276, "alpha": 93.84, "beta": 112.7, "gamma": 117.59}, "sites": [["Mn", "1a", 0, 0, 0], ["Mn", "1a", 0.1422, 0.4571, 0.6102], ["Mn", "1a", 0.8289, 0.7527, 0.6255], ["Cr", "1a", 0.7572, 0.2917, 0.0505], ["P", "1a", 0.2471, 0.6681, 0.3544], ["P", "1a", 0.3036, 0.8987, 0.911], ["P", "1a", 0.6099, 0.5228, 0.7986], ["P", "1a", 0.6771, 0.3982, 0.3426], ["P", "1a", 0.8677, 0.1776, 0.7585], ["P", "1a", 0.9239, 0.0739, 0.2959], ["Te", "1a", 0.3963, 0.1274, 0.5091], ["Te", "1a", 0.4785, 0.6482, 0.153], ["O", "1a", 0.0191, 0.1647, 0.4759], ["O", "1a", 0.0699, 0.5028, 0.2013], ["O", "1a", 0.1037, 0.1036, 0.2519], ["O", "1a", 0.119, 0.7676, 0.7403], ["O", "1a", 0.2089, 0.8343, 0.3804], ["O", "1a", 0.2342, 0.9521, 0.0274], ["O", "1a", 0.3161, 0.6069, 0.5088], ["O", "1a", 0.3803, 0.4543, 0.7733], ["O", "1a", 0.4025, 0.77, 0.9884], ["O", "1a", 0.4553, 0.7725, 0.3227], ["O", "1a", 0.4769, 0.0718, 0.8906], ["O", "1a", 0.5258, 0.202, 0.3676], ["O", "1a", 0.6005, 0.4263, 0.6405], ["O", "1a", 0.6192, 0.0728, 0.63], ["O", "1a", 0.621, 0.3621, 0.1638], ["O", "1a", 0.6271, 0.5537, 0.3831], ["O", "1a", 0.7341, 0.4783, 0.942], ["O", "1a", 0.7366, 0.7403, 0.8194], ["O", "1a", 0.7711, 0.1242, 0.1848], ["O", "1a", 0.7811, 0.8385, 0.2539], ["O", "1a", 0.8898, 0.204, 0.933], ["O", "1a", 0.9114, 0.47, 0.4546], ["O", "1a", 0.9436, 0.0413, 0.7379], ["O", "1a", 0.9946, 0.3736, 0.7372]], "relaxed_in": "r²SCAN+U (U = 1.7 eV on Mn and 1 eV on Cr)", "starting_structure": "a calculated one from the Materials Project"}, "ground_state": {"method": "r²SCAN+U", "program": "our DFT code", "energy_above_hull_meV_per_atom": 54, "magnetic_order": "antiferromagnetic", "kind_of_order_is_decided_in_this_method": false}, "notes_on_the_results": {"notes": ["The remaining notes are on the crystal's structure and ground state.", "The crystal's relaxation began in space group R3 with 36 atoms in the primitive cell, and didn't keep that symmetry.", "The magnetic order is undecided, since the lowest states are too close to rank with confidence.", "The gap depends on the order: in r²SCAN+U, though on other k-points, another state, with a net moment of 7.0 μB per formula unit, has a gap that is about 0.1 eV narrower.", "The electrons with a U may settle in several states, and this is the lowest that a search found in this cell."]}, "run_times": {"this_property": ["Our DFT code, r²SCAN+U single point with density of states (72 atoms, 36 k-points, 280-point k-mesh for the density of states, spin-polarised): 37 min on 16 vCPUs (Intel Xeon)."]}}